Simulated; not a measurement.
{"material": "amorphous Ag₅Te₇₀Se₂₅", "family": "infrared chalcogenide glasses", "design": {"base": "Te", "second": "Ag", "second_percent": 5, "third": "Se", "third_percent": 25, "fourth": null, "fourth_percent": 0}, "nominal_atomic_percent": {"Ag": 5.0, "Se": 25.0, "Te": 70.0}, "method": "One cell of this glass, which learned potentials quenched from the melt and DFT then relaxed. One cell's values scatter about the glass's. The melts were cooled under a load, which was chosen to bring six trial glasses near their measured densities. So fast a quench leaves more disorder than a real glass has, and the composition may really crystallise or unmix. VASP then calculated the cells in r²SCAN+rVV10 at one k-point, without spin. A cell counts as relaxed if no force is over 0.15 eV/Å. A learned potential proposes how the ions follow a strain or a field, and directions in which it slides are pinned. That can leave one cell's modulus a fifth too high. The moduli are Voigt's averages, an upper bound. Neighbours are counted within 0.4 Å of the sum of their covalent radii but not across four-membered rings, and their means are over the atoms. The mean bond length averages each kind of bond's median. The formation energy is from the elements' crystals and molecules, whose runs had their own cutoff and k-meshes, with no correction. The electrons' responses are plain r²SCAN's. The spectrum is of independent electrons on a finer mesh, with the empty bands raised by HSE06's shift. Tauc's line is fitted where α is 100,000 to 400,000 per cm. The index is at 1550 nm, from that spectrum alone. The index leaves out the defects' absorption, below the Tauc gap or under 0.25 eV in r²SCAN. A nearly gapless cell's index can be a fifth from the others'.", "check_against_measurements": {"summary": "Against measurements on chalcogenide films and glasses, this method's mean error, and its root-mean-square error in a change, were: density 3% low and 4% (32 cases, and 1 with no value); Young's modulus 14% low and 20% (32 cases); index 7% high and 11% (18 cases); dielectric constant κ 4% high and 24% (8 cases, and 2 with no value); Tauc gap 22% low and 29% (27 cases). Over amorphous materials of all sorts, they were 1% high and 2% for 50 bond lengths, and 1% high and 13% for 53 coordination numbers. Between like materials the Tauc gap did no better than predicting no change. There were too few cases to judge dielectric constant κ. No formation energy or thermal conductivity was compared.", "properties": {"density": {"bar": "met", "least_change_taken_as_resolved": "10%"}, "Young's modulus": {"bar": "missed, with an error in a change of 20%, against a bar of 13% and 44% for predicting no change", "least_change_taken_as_resolved": "22%"}, "refractive index": {"bar": "missed, with an error in a change of 11%, against a bar of 3.5% and 22% for predicting no change", "least_change_taken_as_resolved": "13%"}, "mean bond length": {"bar": "missed, with an error in a change of 2.7% among films, against a bar of 2% and 22% for predicting no change", "least_change_taken_as_resolved": "4%"}, "mean coordination number": {"bar": "missed, with an error in a change of 13% (15% among films), against a bar of 10% and 69% for predicting no change", "least_change_taken_as_resolved": "17%"}}, "failed": {"Tauc gap, between like materials": "an error in a change of 29%, against a bar of 9% and 24% for predicting no change"}}, "atoms_in_the_cell": {"Ag": 6, "Se": 25, "Te": 71}, "density_g_per_cm3": 5.8, "youngs_modulus_gpa": 20.974, "mean_coordination": 2.569, "mean_bond_length_angstrom": 2.774, "formation_energy_ev_per_atom": 0.101, "bulk_modulus_gpa": 21.864, "shear_modulus_gpa": 7.826, "failures": [], "structure_from_the_learned_potential": {"cubic_cell_side_angstrom": 14.752, "positions_angstrom": {"Ag": [[5.17, 7.967, 4.432], [0.395, 9.534, 0.177], [12.553, 14.578, 8.41], [4.11, 11.047, 9.651], [5.599, 9.537, 13.356], [11.31, 3.284, 0.165]], "Se": [[5.174, 14.674, 9.238], [9.396, 10.969, 1.475], [4.714, 13.684, 14.588], [7.348, 2.586, 14.592], [0.926, 0.542, 6.437], [13.387, 12.404, 7.201], [6.888, 2.923, 7.846], [10.337, 3.383, 12.481], [6.138, 10.421, 1.033], [10.974, 14.659, 10.498], [12.929, 8.081, 3.675], [11.682, 9.473, 13.26], [7.858, 1.99, 11.412], [4.924, 3.599, 12.898], [9.381, 12.179, 14.211], [5.655, 4.732, 2.415], [0.229, 1.434, 10.126], [5.452, 5.631, 14.052], [8.661, 8.422, 4.997], [13.098, 11.823, 2.364], [0.884, 12.182, 0.141], [4.642, 14.118, 5.856], [8.502, 7.537, 2.152], [4.982, 3.523, 9.222], [5.063, 11.797, 12.038]], "Te": [[13.796, 12.368, 11.494], [4.785, 0.493, 1.957], [5.739, 0.468, 11.622], [1.468, 1.303, 3.941], [2.048, 7.501, 8.902], [5.229, 10.346, 5.844], [10.668, 12.318, 3.202], [8.988, 6.901, 14.34], [13.443, 5.257, 10.455], [6.009, 7.959, 1.725], [12.236, 13.94, 14.113], [7.615, 14.171, 2.905], [3.827, 11.512, 3.198], [7.914, 10.864, 4.972], [7.569, 12.01, 11.408], [11.436, 3.976, 8.222], [10.8, 0.779, 1.212], [14.627, 4.725, 1.788], [2.863, 4.25, 11.491], [14.084, 9.228, 12.274], [2.271, 9.342, 10.955], [8.146, 3.994, 1.737], [9.761, 11.702, 7.598], [10.422, 14.179, 6.402], [5.963, 9.395, 8.48], [3.975, 7.408, 12.694], [14.274, 10.427, 4.171], [0.483, 6.627, 4.29], [10.342, 8.79, 10.44], [12.732, 2.554, 11.167], [2.423, 8.582, 3.57], [14.083, 3.274, 14.155], [12.082, 5.446, 5.98], [11.449, 4.9, 2.48], [3.356, 11.496, 0.314], [2.611, 4.948, 1.113], [11.872, 2.098, 5.087], [0.017, 6.393, 12.694], [7.328, 14.31, 5.878], [1.762, 4.513, 7.118], [10.663, 12.029, 10.375], [11.689, 6.394, 0.167], [7.96, 5.364, 7.94], [12.489, 9.025, 1.061], [3.089, 2.248, 7.932], [13.322, 0.811, 3.061], [8.312, 2.122, 3.92], [4.29, 1.657, 4.812], [5.818, 5.319, 4.95], [7.364, 5.902, 10.869], [8.983, 1.22, 9.276], [8.325, 14.632, 14.647], [0.26, 11.353, 8.753], [13.701, 2.083, 7.301], [14.599, 0.533, 14.744], [10.127, 5.747, 11.492], [11.877, 8.166, 6.804], [1.711, 12.394, 4.896], [1.749, 12.831, 12.005], [2.083, 1.557, 11.847], [1.897, 10.028, 6.604], [2.541, 2.037, 1.104], [2.755, 4.755, 4.53], [13.142, 8.406, 9.318], [8.692, 5.059, 5.016], [2.412, 13.183, 9.161], [9.162, 8.279, 7.714], [7.07, 12.747, 8.589], [4.78, 6.824, 8.502], [7.515, 8.892, 11.296], [2.662, 8.069, 0.709]]}}, "structure_relaxed_by_dft": {"cubic_cell_side_angstrom": 14.955, "positions_angstrom": {"Ag": [[4.99, 7.912, 4.462], [0.355, 9.811, 0.115], [12.939, 14.761, 8.475], [4.073, 11.306, 9.974], [5.778, 9.552, 13.586], [11.371, 3.269, 0.03]], "Se": [[5.225, 14.665, 9.673], [9.481, 11.172, 1.61], [4.789, 13.786, 14.923], [7.577, 2.696, 14.822], [0.714, 0.307, 6.191], [13.613, 12.492, 7.322], [7.129, 2.967, 8.082], [10.59, 3.568, 12.469], [6.117, 10.48, 1.121], [11.383, 14.836, 10.583], [12.996, 8.164, 3.649], [11.813, 9.638, 13.396], [8.406, 2.035, 11.667], [5.015, 3.656, 12.996], [9.451, 12.398, 14.555], [5.586, 4.479, 2.653], [0.424, 1.518, 10.22], [5.64, 5.668, 14.113], [8.79, 8.555, 4.993], [13.311, 11.972, 2.529], [0.927, 12.422, 0.179], [4.735, 14.217, 5.909], [8.436, 7.622, 2.104], [5.216, 3.438, 9.416], [5.202, 11.864, 12.387]], "Te": [[14.035, 12.473, 11.673], [4.958, 0.63, 1.936], [6.23, 0.411, 11.881], [1.455, 1.217, 3.889], [2.111, 7.737, 9.054], [5.304, 10.353, 5.856], [10.87, 12.448, 3.289], [9.025, 7.041, 14.458], [13.728, 5.445, 10.599], [5.917, 8.007, 1.757], [12.34, 14.087, 14.471], [7.7, 14.453, 2.992], [3.832, 11.552, 3.339], [7.929, 10.943, 5.053], [7.641, 12.251, 11.633], [11.721, 3.972, 8.355], [10.873, 0.832, 1.223], [14.68, 4.742, 1.744], [2.8, 4.358, 11.896], [14.2, 9.401, 12.34], [2.311, 9.473, 11.213], [8.075, 4.081, 1.882], [9.973, 11.923, 7.797], [10.566, 14.385, 6.603], [5.939, 9.726, 8.673], [4.099, 7.458, 12.911], [14.265, 10.362, 4.329], [0.378, 6.65, 4.311], [10.506, 9.032, 10.5], [13.145, 2.673, 11.186], [2.234, 8.682, 3.471], [14.144, 3.363, 14.247], [11.964, 5.209, 5.916], [11.535, 5.051, 2.252], [3.364, 11.575, 0.406], [2.504, 4.816, 1.046], [12.101, 2.109, 5.169], [14.921, 6.533, 12.901], [7.432, 14.525, 6.034], [2.04, 4.641, 7.202], [10.872, 12.177, 10.512], [11.773, 6.67, 0.024], [8.137, 5.468, 8.084], [12.634, 9.246, 0.982], [3.359, 2.363, 8.0], [13.56, 1.112, 2.898], [8.524, 2.177, 4.012], [4.291, 1.528, 4.902], [5.865, 5.31, 5.095], [7.541, 6.068, 10.854], [9.423, 1.2, 9.462], [8.407, 14.857, 0.023], [0.268, 11.438, 8.873], [14.012, 2.052, 7.278], [14.676, 0.63, 14.948], [10.214, 6.022, 11.656], [11.943, 8.118, 6.82], [1.686, 12.432, 5.0], [1.711, 13.118, 12.289], [2.122, 1.608, 12.115], [1.908, 10.11, 6.778], [2.626, 2.014, 0.792], [2.678, 4.821, 4.458], [13.196, 8.479, 9.357], [8.753, 5.067, 5.093], [2.339, 13.396, 9.404], [9.302, 8.477, 7.694], [7.238, 12.992, 8.778], [4.811, 7.143, 8.577], [7.675, 9.374, 11.405], [2.575, 8.164, 0.596]]}}, "run_times": ["melt and quench on the learned potential PET-MAD-S 1.6 (with VASP's single points, to correct its pressure), 6 runs (98 to 102 atoms): 4,357 to 7,847 s each on 4 vCPUs (AMD EPYC).", "r²SCAN+rVV10 relaxation in VASP, 6 runs (98 to 102 atoms): 1,472 to 2,664 s each on 16 vCPUs (AMD EPYC, Intel Xeon).", "r²SCAN response to a field in VASP (98 atoms): 9,855 s on 16 vCPUs (AMD EPYC).", "a step, with no result: 353 s on 16 vCPUs (AMD EPYC).", "r²SCAN+rVV10 elastic constants in VASP, with no result: 295 s on 16 vCPUs (Intel Xeon).", "HSE06 levels in VASP, 4 runs (98 to 102 atoms): 313 to 437 s each on 16 vCPUs (AMD EPYC).", "r²SCAN optical spectrum in VASP, 4 runs (98 to 102 atoms): 521 to 1,425 s each on 16 vCPUs (AMD EPYC).", "r²SCAN response to a field in VASP, with no result, 3 runs: 130 to 150 s each on 16 vCPUs (AMD EPYC).", "r²SCAN+rVV10 elastic constants in VASP, 5 runs (98 to 102 atoms): 1,248 to 1,903 s each on 16 vCPUs (AMD EPYC)."]}